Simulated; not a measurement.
{"formula": "Zn2P2O7", "space_group": "C2/c", "property": "elastic stiffness", "method": {"name": "r²SCAN, from the stresses under strains of about 1% with the atoms relaxed, at 0 K", "program": "dft", "known_error": "In our tests of r²SCAN on semiconductors and insulators without moments, the bulk modulus was typically 6% from the measured one (167 crystals), and the shear modulus 4%, mostly too high (57)."}, "notes": ["The constants are the independent ones, in Voigt's notation, with x along a and y in the plane of a and b.", "The first three moduli are a polycrystal's, as Hill's means of Reuss's and Voigt's bounds, and they give the sound speeds and the Debye temperature. The hydrostatic bulk modulus is a single crystal's, in the limit of zero pressure. The minimum conductivity is Cahill's estimate of what vibrations alone would carry in the same solid fully disordered, at high temperature, and isn't the crystal's.", "An elastically stable crystal can still have unstable vibrations.", "The remaining notes are on the crystal's structure and ground state.", "The gap in r²SCAN is typically 20 to 30% too narrow, by our tests."], "structure": {"cell": {"a": 19.649, "b": 8.263, "c": 9.131, "beta": 99.79}, "sites": [["Zn", "8f", 0.0143, 0.1873, 0.0399], ["Zn", "8f", 0.1632, 0.3184, 0.1617], ["Zn", "8f", 0.1842, 0.3117, 0.7104], ["P", "8f", 0.0658, 0.4794, 0.8614], ["P", "8f", 0.1027, 0.0083, 0.3198], ["P", "8f", 0.2385, 0.0199, 0.5374], ["O", "4e", 0, 0.5897, 0.25], ["O", "8f", 0.0405, 0.0062, 0.9], ["O", "8f", 0.0495, 0.3616, 0.4272], ["O", "8f", 0.0829, 0.3438, 0.9759], ["O", "8f", 0.0942, 0.152, 0.2127], ["O", "8f", 0.1199, 0.1445, 0.7466], ["O", "8f", 0.1233, 0.493, 0.7677], ["O", "8f", 0.1642, 0.0623, 0.4488], ["O", "8f", 0.2113, 0.4896, 0.5729], ["O", "8f", 0.2344, 0.1419, 0.1168], ["O", "8f", 0.2454, 0.3394, 0.3547]], "relaxed_in": "r²SCAN", "starting_structure": "a measured one from the Crystallography Open Database"}, "values": {"bulk_modulus_GPa": 110, "shear_modulus_GPa": 51.5, "young_modulus_GPa": 134, "poisson_ratio": 0.3, "elastically_stable": true, "elastic_constants_GPa": {"C11": 200, "C12": 82.8, "C13": 74.0, "C22": 222, "C23": 85.7, "C33": 150, "C44": 60.7, "C55": 64.1, "C66": 35.2, "C15": -35.9, "C25": -29.7, "C35": -21.3, "C46": -6.9}, "density_g_per_cm3": 4.16, "hydrostatic_bulk_modulus_GPa": 102, "bulk_modulus_bounds_GPa": [102, 118], "shear_modulus_bounds_GPa": [49.0, 54.0], "universal_anisotropy_index": 0.66, "bulk_over_shear_modulus": 2.13, "young_moduli_along_x_y_z_GPa": [146, 161, 106], "linear_compressibilities_along_x_y_z_per_TPa": [3.23, 2.15, 4.45], "longitudinal_sound_speed_km_per_s": 6.55, "transverse_sound_speed_km_per_s": 3.52, "mean_sound_speed_km_per_s": 3.93, "debye_temperature_K": 525, "minimum_lattice_thermal_conductivity_W_per_m_K": 1.5}, "measured": ["Measured on Zn2P2O7 (α, C2/c): density 4.13 g/cm³ (single crystal, X-ray density, X-ray diffraction).", "Measured on Zn2P2O7 (α, C2/c): density 4.1 g/cm³ (directly measured density)."], "ground_state": {"method": "r²SCAN", "program": "dft", "energy_above_hull_meV_per_atom": 0, "magnetic_order": "none"}, "run_times": {"this_property": ["r²SCAN relaxation in a fixed cell for the elastic constants, 5 runs (66 atoms, 30 k-points): from 5 s (7 steps) to 6 s (6 steps) on one H100 GPU, summing to 28 s.", "r²SCAN relaxation in a fixed cell for the elastic constants, 4 runs (66 atoms, 30 k-points): from 29 s to 3.9 min (both of those: 6 steps) on 16 vCPUs, summing to 6.0 min.", "Together these used 97 vCPU-minutes and 28 s of an H100."]}}